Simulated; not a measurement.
{"material": "amorphous Zr₀.₉Ti₀.₁O₂ on monolayer MoSe₂", "family": "amorphous insulators on monolayer channels", "design": {"channel": "MoSe2", "host": "Zr", "guest": "Ti", "share": 0.1, "nitrogen": 0}, "what": "one periodic stack of amorphous Zr₀.₉Ti₀.₁O₂ and monolayer MoSe₂, with two interfaces", "formula": "Mo12Ti4Zr36H8O84Se24", "method": "A stack is periodic, with one perfect trigonal prismatic sheet of 12 formula units between the two faces of a film of the insulator. The film was melted and quenched alone by the learned potential PET-MAD, with every mass set to 25 u, and four hydrogens on each face, which extra anions balance (two H₂O in an oxide). Restraints kept it within 21 Å, the anions apart, and each hydrogen on an anion near its face. That potential, with D3's dispersion, laid the sheet on the film and set the stack's height. Then r²SCAN+rVV10 relaxed its atoms for up to about eight steps at Γ, and r²SCAN at one other k-point lined up the sheet and the film's middle by the potentials at their atoms. The insulator's edges are medians over 6 cells of the glass alone, which PET-MAD quenched and r²SCAN relaxed. They are from PBE0 with 1/ε∞ of exact exchange, in one snapshot of PET-MAD's zero-point and 300 K vibrations. The sheet is cut from the 2H crystal, as r²SCAN+rVV10 relaxes that. Its edges are the free sheet's in HSE06, each moved as spin–orbit coupling moves r²SCAN's. The code is our DFT code, but for the crystal, the spin–orbit shifts and the glass's ε∞, which are VASP's.", "check_against_measurements": {"summary": "This method failed its check, against 20 barriers for holes by photoemission on MoS₂ and WS₂ of one or more layers. A change of insulator was 1.31 eV off (root mean square), where 0.5 was allowed and predicting no change gives 1.28. The values were 1.0 eV off, and the worst, one each of TiO₂ and ZnO, 2.5 eV. Three changes of channel on silica were 0.95 eV off, against 0.57. Six conduction edges by internal photoemission were from 0.4 eV too low to 1.4 eV too high. These figures are from before hydrogen was tethered to the anions in the melt. The channel's gap, which the barrier for electrons subtracts, is unchecked, as are the density, the permittivity and the bonds.", "properties": {}}, "caveats": ["The barriers rest on the dipoles of the film's faces, which the potential and the assumed amount of hydrogen set, and the standard errors leave that out. The potential feels no long-range field, and nothing keeps a film unpolarised. So a stack's barriers are for the film's middle, between faces whose own can differ by 2 eV. An insulator that is grown on a sheet may meet it quite differently, and its screening of the sheet's gap isn't included.", "A stack has a gap if r²SCAN gives it over 0.3 eV at its one k-point. The others are averaged in, and the mean is unsound if they are the majority.", "By our own rule, a cell is partly crystallised if its cations' strongest Bragg peak is over half a perfect crystal's. Glassy ones have 0.15 to 0.4 of it, and some lie between.", "The hybrid's gaps of these glasses can miss those of real films by about 2 eV either way. Silica's is 9.9 eV against a measured 8.9 (Afanas'ev and Stesmans, 2000).", "The quick quench leaves defects in some films, such as molecules of water, or silicon with under four anions."], "this_stack": {"electron_barrier_ev": 1.167, "hole_barrier_ev": 2.559, "r2scan_gap_at_one_k_point_ev": 1.991}, "mean_of_all_stacks": {"electron_barrier_ev": 1.371, "hole_barrier_ev": 2.355, "percent_with_a_gap": 100.0}, "partly_crystallised": false, "strongest_bragg_peak_of_the_cations": 0.237, "closest_pair_across_without_hydrogen": {"atoms": "Se–O", "angstrom": 2.94}, "hydrogens_on_no_anion": 0, "oxygens_with_two_or_more_hydrogens": 0, "quench_ps": 14.1, "structure_from_learned_potential": {"lattice_angstrom": [[11.46, 0.0, 0.0], [-5.73, 9.924, 0.0], [0.0, 0.0, 24.922]], "sites_fractional": [["Mo", 0.1712, 0.6535, 0.0703], ["Se", 0.8364, 0.3203, 0.0052], ["Se", 0.8363, 0.3217, 0.1381], ["Mo", 0.3373, 0.988, 0.071], ["Se", 0.0038, 0.6537, 0.0042], ["Se", 0.0064, 0.6549, 0.1358], ["Mo", 0.1699, 0.1532, 0.071], ["Se", 0.8367, 0.8213, 0.005], ["Se", 0.8375, 0.82, 0.1377], ["Mo", 0.3372, 0.4859, 0.0711], ["Se", 0.0024, 0.1532, 0.0051], ["Se", 0.0037, 0.1536, 0.138], ["Mo", 0.5035, 0.8208, 0.0711], ["Se", 0.1698, 0.4843, 0.0056], ["Se", 0.1706, 0.4868, 0.1372], ["Mo", 0.5038, 0.3204, 0.071], ["Se", 0.1707, 0.9877, 0.0044], ["Se", 0.1704, 0.9874, 0.1375], ["Mo", 0.6703, 0.6538, 0.0714], ["Se", 0.3368, 0.3198, 0.0045], ["Se", 0.3368, 0.3191, 0.1368], ["Mo", 0.8368, 0.9873, 0.0719], ["Se", 0.5038, 0.6541, 0.0047], ["Se", 0.5026, 0.6531, 0.1371], ["Mo", 0.6696, 0.1542, 0.0718], ["Se", 0.3376, 0.821, 0.0042], ["Se", 0.3357, 0.8203, 0.1368], ["Mo", 0.8371, 0.4876, 0.0712], ["Se", 0.5043, 0.1541, 0.0049], ["Se", 0.5027, 0.1544, 0.1378], ["Mo", 0.0045, 0.8213, 0.0707], ["Se", 0.6708, 0.4879, 0.0047], ["Se", 0.6701, 0.4874, 0.1377], ["Mo", 0.0024, 0.3192, 0.0718], ["Se", 0.6708, 0.9882, 0.0054], ["Se", 0.6693, 0.9868, 0.1379], ["Zr", 0.4453, 0.292, 0.4175], ["O", 0.0787, 0.8624, 0.4172], ["O", 0.8855, 0.6075, 0.2419], ["O", 0.1183, 0.1415, 0.5812], ["O", 0.7153, 0.7035, 0.463], ["O", 0.6473, 0.0301, 0.4467], ["O", 0.3994, 0.3816, 0.6637], ["Ti", 0.2375, 0.2405, 0.3095], ["Zr", 0.0332, 0.2955, 0.7226], ["O", 0.6685, 0.8751, 0.5177], ["Zr", 0.8692, 0.2149, 0.3227], ["Zr", 0.8885, 0.5419, 0.6583], ["Zr", 0.1941, 0.9561, 0.4896], ["O", 0.3642, 0.3833, 0.5674], ["O", 0.9022, 0.166, 0.5192], ["O", 0.8781, 0.2716, 0.8579], ["O", 0.5951, 0.6602, 0.5845], ["O", 0.1994, 0.5696, 0.4519], ["O", 0.7107, 0.7825, 0.3603], ["Zr", 0.2857, 0.7318, 0.3171], ["Zr", 0.7963, 0.2333, 0.4598], ["O", 0.1465, 0.3962, 0.5542], ["O", 0.9759, 0.931, 0.3452], ["O", 0.1156, 0.5941, 0.3584], ["Zr", 0.5388, 0.8892, 0.7129], ["O", 0.6502, 0.9425, 0.7779], ["O", 0.0745, 0.6159, 0.6917], ["O", 0.4811, 0.9718, 0.5725], ["Zr", 0.7724, 0.1365, 0.7999], ["O", 0.1302, 0.7247, 0.5074], ["O", 0.682, 0.1724, 0.3436], ["O", 0.155, 0.6052, 0.2548], ["Zr", 0.8598, 0.7487, 0.404], ["O", 0.8603, 0.9157, 0.5975], ["O", 0.2328, 0.4778, 0.6797], ["O", 0.3303, 0.3717, 0.2585], ["O", 0.544, 0.8832, 0.3643], ["O", 0.2139, 0.086, 0.2805], ["Zr", 0.2235, 0.2714, 0.5073], ["Zr", 0.6943, 0.3705, 0.3448], ["O", 0.3906, 0.6903, 0.7297], ["O", 0.1863, 0.064, 0.7797], ["O", 0.4918, 0.2195, 0.5932], ["Zr", 0.3113, 0.5094, 0.4077], ["O", 0.8897, 0.1709, 0.399], ["O", 0.3997, 0.6538, 0.528], ["Zr", 0.5217, 0.8158, 0.5751], ["Zr", 0.9476, 0.6626, 0.5365], ["Zr", 0.3888, 0.0312, 0.6418], ["O", 0.0718, 0.2243, 0.3251], ["O", 0.0981, 0.4371, 0.7785], ["O", 0.6115, 0.8429, 0.6482], ["O", 0.8519, 0.3808, 0.4012], ["Ti", 0.5326, 0.4002, 0.598], ["O", 0.5961, 0.2205, 0.4491], ["O", 0.2937, 0.689, 0.6078], ["O", 0.3614, 0.6063, 0.3345], ["Zr", 0.7354, 0.7337, 0.6445], ["O", 0.3289, 0.9096, 0.3569], ["O", 0.9541, 0.4234, 0.4958], ["O", 0.8852, 0.3953, 0.2952], ["O", 0.9981, 0.8605, 0.5303], ["O", 0.4658, 0.1953, 0.7007], ["O", 0.9485, 0.123, 0.7739], ["O", 0.9357, 0.8866, 0.689], ["O", 0.3935, 0.4243, 0.464], ["O", 0.3786, 0.9815, 0.465], ["O", 0.8994, 0.8229, 0.8088], ["Zr", 0.513, 0.1318, 0.5229], ["O", 0.8872, 0.6227, 0.4601], ["O", 0.6243, 0.6593, 0.7114], ["O", 0.7854, 0.4669, 0.7304], ["O", 0.8843, 0.6079, 0.3542], ["O", 0.921, 0.7171, 0.6165], ["O", 0.2253, 0.1391, 0.3817], ["O", 0.839, 0.243, 0.7305], ["O", 0.9949, 0.537, 0.5854], ["O", 0.1527, 0.3088, 0.4367], ["Zr", 0.5468, 0.59, 0.5055], ["O", 0.7968, 0.3457, 0.6388], ["O", 0.5968, 0.69, 0.2588], ["Zr", 0.6346, 0.853, 0.2992], ["Zr", 0.9965, 0.9783, 0.7595], ["Zr", 0.0079, 0.5531, 0.4271], ["O", 0.4533, 0.8395, 0.2628], ["Zr", 0.31, 0.2085, 0.7306], ["Ti", 0.9838, 0.5905, 0.2951], ["Zr", 0.9092, 0.3216, 0.5758], ["O", 0.2212, 0.0338, 0.6691], ["O", 0.143, 0.2064, 0.6971], ["Zr", 0.2086, 0.3267, 0.6249], ["Zr", 0.6494, 0.8503, 0.4289], ["O", 0.375, 0.3874, 0.3596], ["Zr", 0.1777, 0.951, 0.3392], ["O", 0.1526, 0.5637, 0.8925], ["O", 0.7931, 0.0356, 0.2852], ["O", 0.0921, 0.0784, 0.4802], ["O", 0.3447, 0.8607, 0.686], ["O", 0.9149, 0.5605, 0.8212], ["Zr", 0.0632, 0.9516, 0.6162], ["Zr", 0.0358, 0.1164, 0.4044], ["O", 0.5827, 0.066, 0.6759], ["Zr", 0.1985, 0.5897, 0.5347], ["Zr", 0.5124, 0.0435, 0.3931], ["Zr", 0.01, 0.4602, 0.8408], ["Zr", 0.6657, 0.254, 0.7112], ["O", 0.8656, 0.942, 0.4388], ["Ti", 0.247, 0.6642, 0.6792], ["O", 0.2382, 0.9676, 0.5726], ["O", 0.3784, 0.3852, 0.7705], ["Zr", 0.4957, 0.5094, 0.2938], ["O", 0.4811, 0.1965, 0.3582], ["O", 0.688, 0.519, 0.638], ["O", 0.3483, 0.1795, 0.4911], ["O", 0.4839, 0.6657, 0.4348], ["O", 0.6153, 0.4341, 0.2885], ["Zr", 0.4285, 0.5299, 0.7189], ["Zr", 0.8883, 0.9853, 0.5231], ["O", 0.6338, 0.1874, 0.7857], ["O", 0.6237, 0.4467, 0.4], ["O", 0.0015, 0.2854, 0.6391], ["O", 0.6091, 0.4584, 0.5329], ["O", 0.1225, 0.7821, 0.2962], ["O", 0.7187, 0.2261, 0.5376], ["H", 0.8835, 0.6888, 0.2347], ["H", 0.4363, 0.8241, 0.2247], ["H", 0.9321, 0.9432, 0.3143], ["H", 0.1571, 0.5228, 0.2497], ["H", 0.8064, 0.7556, 0.804], ["H", 0.8271, 0.4999, 0.7665], ["H", 0.934, 0.6528, 0.8225], ["H", 0.2446, 0.593, 0.901]]}, "structure_after_r2scan": {"lattice_angstrom": [[11.46, 0.0, 0.0], [-5.73, 9.924, 0.0], [0.0, 0.0, 24.922]], "sites_fractional": [["Mo", 0.1691, 0.6013, 0.0773], ["Se", 0.8361, 0.2691, 0.012], ["Se", 0.8362, 0.2694, 0.1456], ["Mo", 0.3365, 0.9368, 0.0776], ["Se", 0.0024, 0.6022, 0.0111], ["Se", 0.0051, 0.6025, 0.1444], ["Mo", 0.1696, 0.1019, 0.0781], ["Se", 0.8362, 0.7695, 0.012], ["Se", 0.8369, 0.7704, 0.1443], ["Mo", 0.3366, 0.4345, 0.0784], ["Se", 0.0026, 0.1025, 0.0117], ["Se", 0.0039, 0.1027, 0.1454], ["Mo", 0.5043, 0.7687, 0.0781], ["Se", 0.1694, 0.4334, 0.0119], ["Se", 0.1697, 0.4357, 0.1447], ["Mo", 0.5036, 0.2692, 0.0781], ["Se", 0.1693, 0.9357, 0.0112], ["Se", 0.1699, 0.9355, 0.145], ["Mo", 0.6692, 0.6022, 0.0786], ["Se", 0.3365, 0.2685, 0.0114], ["Se", 0.3367, 0.2675, 0.1447], ["Mo", 0.8363, 0.9368, 0.0785], ["Se", 0.5031, 0.6016, 0.0116], ["Se", 0.5016, 0.6003, 0.1452], ["Mo", 0.6696, 0.1022, 0.0787], ["Se", 0.3374, 0.7694, 0.0112], ["Se", 0.3358, 0.7686, 0.1429], ["Mo", 0.8369, 0.4365, 0.0786], ["Se", 0.5041, 0.1031, 0.0114], ["Se", 0.5024, 0.1023, 0.145], ["Mo", 0.0037, 0.7689, 0.0782], ["Se", 0.6703, 0.4366, 0.0117], ["Se", 0.6698, 0.4359, 0.1453], ["Mo", 0.0023, 0.2683, 0.0786], ["Se", 0.6703, 0.9365, 0.0117], ["Se", 0.6694, 0.9353, 0.1457], ["Zr", 0.4494, 0.3079, 0.4158], ["O", 0.0814, 0.8773, 0.4155], ["O", 0.8865, 0.6402, 0.2431], ["O", 0.1177, 0.1548, 0.5793], ["O", 0.7174, 0.7194, 0.4608], ["O", 0.6495, 0.0473, 0.445], ["O", 0.3992, 0.3946, 0.6617], ["Ti", 0.2388, 0.2545, 0.3073], ["Zr", 0.0342, 0.3112, 0.7214], ["O", 0.6684, 0.8894, 0.5153], ["Zr", 0.8735, 0.235, 0.3197], ["Zr", 0.8877, 0.5539, 0.656], ["Zr", 0.1968, 0.9726, 0.4872], ["O", 0.3642, 0.3971, 0.5653], ["O", 0.9032, 0.1807, 0.5176], ["O", 0.8744, 0.2834, 0.8563], ["O", 0.597, 0.6758, 0.5817], ["O", 0.2018, 0.5827, 0.4498], ["O", 0.7136, 0.799, 0.3586], ["Zr", 0.2884, 0.7472, 0.3154], ["Zr", 0.7993, 0.2506, 0.4568], ["O", 0.1476, 0.4097, 0.5521], ["O", 0.9786, 0.9459, 0.3432], ["O", 0.1172, 0.6112, 0.3569], ["Zr", 0.5392, 0.9025, 0.7108], ["O", 0.6526, 0.9546, 0.7747], ["O", 0.0728, 0.6241, 0.6899], ["O", 0.4815, 0.9853, 0.57], ["Zr", 0.7718, 0.1482, 0.7988], ["O", 0.1292, 0.736, 0.5042], ["O", 0.6869, 0.1926, 0.3416], ["O", 0.1567, 0.6198, 0.2534], ["Zr", 0.8596, 0.762, 0.4014], ["O", 0.8593, 0.9284, 0.595], ["O", 0.2331, 0.4904, 0.6786], ["O", 0.3264, 0.3859, 0.2556], ["O", 0.5504, 0.9019, 0.3619], ["O", 0.2171, 0.1003, 0.279], ["Zr", 0.2234, 0.2867, 0.5051], ["Zr", 0.6983, 0.3913, 0.3425], ["O", 0.3912, 0.7041, 0.727], ["O", 0.1826, 0.0738, 0.7769], ["O", 0.4914, 0.2325, 0.5905], ["Zr", 0.3135, 0.5232, 0.4055], ["O", 0.8929, 0.1889, 0.3964], ["O", 0.3998, 0.6677, 0.5261], ["Zr", 0.5222, 0.8295, 0.5727], ["Zr", 0.9475, 0.6793, 0.5344], ["Zr", 0.3889, 0.0442, 0.6393], ["O", 0.0734, 0.2383, 0.3232], ["O", 0.099, 0.4487, 0.7788], ["O", 0.6127, 0.8572, 0.6459], ["O", 0.8553, 0.3996, 0.3994], ["Ti", 0.5315, 0.4126, 0.596], ["O", 0.5982, 0.2367, 0.4468], ["O", 0.2918, 0.7007, 0.6057], ["O", 0.3644, 0.6197, 0.332], ["Zr", 0.735, 0.7476, 0.6426], ["O", 0.3342, 0.9265, 0.3545], ["O", 0.9582, 0.4375, 0.4934], ["O", 0.8886, 0.4159, 0.2926], ["O", 0.9996, 0.8766, 0.5285], ["O", 0.465, 0.2071, 0.6985], ["O", 0.9484, 0.137, 0.7722], ["O", 0.9347, 0.902, 0.6866], ["O", 0.3946, 0.4388, 0.4618], ["O", 0.3803, 0.9978, 0.462], ["O", 0.8914, 0.832, 0.8062], ["Zr", 0.5157, 0.1462, 0.5205], ["O", 0.8875, 0.6371, 0.4583], ["O", 0.6226, 0.6722, 0.7091], ["O", 0.7845, 0.4788, 0.7279], ["O", 0.8869, 0.6247, 0.3517], ["O", 0.9212, 0.7312, 0.6148], ["O", 0.2263, 0.1538, 0.3798], ["O", 0.8393, 0.257, 0.7294], ["O", 0.9928, 0.5507, 0.5826], ["O", 0.1543, 0.3237, 0.4342], ["Zr", 0.5486, 0.6055, 0.5032], ["O", 0.7958, 0.3583, 0.6365], ["O", 0.6076, 0.7092, 0.2572], ["Zr", 0.6414, 0.8721, 0.2963], ["Zr", 0.9924, 0.9897, 0.7583], ["Zr", 0.0124, 0.5711, 0.4256], ["O", 0.4562, 0.8513, 0.2621], ["Zr", 0.3078, 0.2188, 0.7282], ["Ti", 0.9865, 0.6109, 0.2908], ["Zr", 0.9097, 0.3357, 0.5736], ["O", 0.2216, 0.0479, 0.6666], ["O", 0.1425, 0.2207, 0.6948], ["Zr", 0.2077, 0.3402, 0.623], ["Zr", 0.6511, 0.8663, 0.4269], ["O", 0.378, 0.402, 0.3566], ["Zr", 0.1809, 0.9659, 0.3376], ["O", 0.1423, 0.5679, 0.8961], ["O", 0.7986, 0.0554, 0.2834], ["O", 0.093, 0.0939, 0.4779], ["O", 0.3432, 0.8731, 0.6835], ["O", 0.9159, 0.5716, 0.8171], ["Zr", 0.0624, 0.9656, 0.6143], ["Zr", 0.0366, 0.131, 0.4019], ["O", 0.582, 0.0783, 0.673], ["Zr", 0.1978, 0.6026, 0.5325], ["Zr", 0.5168, 0.061, 0.3902], ["Zr", 0.0089, 0.4715, 0.8409], ["Zr", 0.6653, 0.2653, 0.7094], ["O", 0.8664, 0.9587, 0.4367], ["Ti", 0.2468, 0.6774, 0.6772], ["O", 0.2378, 0.9799, 0.5702], ["O", 0.375, 0.3948, 0.7683], ["Zr", 0.492, 0.5267, 0.2895], ["O", 0.4837, 0.2138, 0.3558], ["O", 0.6872, 0.5329, 0.6354], ["O", 0.3484, 0.1939, 0.4889], ["O", 0.4854, 0.6814, 0.4328], ["O", 0.6177, 0.4572, 0.2879], ["Zr", 0.4271, 0.5414, 0.7176], ["Zr", 0.8899, 0.0008, 0.5211], ["O", 0.6312, 0.1961, 0.7833], ["O", 0.628, 0.4632, 0.3995], ["O", 0.0027, 0.302, 0.6373], ["O", 0.6078, 0.4718, 0.5306], ["O", 0.1303, 0.7991, 0.2944], ["O", 0.7203, 0.2416, 0.5351], ["H", 0.8189, 0.6669, 0.241], ["H", 0.4355, 0.8255, 0.2246], ["H", 0.9373, 0.9567, 0.3111], ["H", 0.1561, 0.5367, 0.2459], ["H", 0.7964, 0.7697, 0.8016], ["H", 0.8302, 0.5123, 0.7638], ["H", 0.9246, 0.6597, 0.8216], ["H", 0.2297, 0.5933, 0.9101]]}, "definitions": "The barrier for holes is the channel's valence edge less the insulator's, and that for electrons is the insulator's conduction edge less the channel's. By our own rule, the glass's valence edge passes over one filled level for every 20 anions, which in oxides usually puts it 0.2 to 0.7 eV under the highest, and with nitrogen can put it further. Its conduction edge passes over up to as many empty levels that are spread over fewer than ten atoms.", "run_times": ["r²SCAN and HSE06 on the channel in our DFT code, 2 runs (3 to 12 atoms): 10 to 58 s each on 16 vCPUs (AMD EPYC).", "melt, quench and vibrations of the glass with PET-MAD, 6 runs (99 atoms): 1,673 to 2,534 s each on 4 vCPUs (AMD EPYC, Intel Xeon).", "r²SCAN relaxation of the glass in our DFT code, 6 runs (99 atoms): 88 to 442 s each on 16 vCPUs (AMD EPYC, Intel Xeon).", "levels of the glass in our DFT code, once with HSE06 and twice with dielectric-dependent PBE0, 6 runs (99 atoms): 208 to 513 s each on 16 vCPUs (AMD EPYC, Intel Xeon).", "melt and quench of the film with PET-MAD, 16 runs (132 atoms): 1,542 to 2,679 s each on 4 vCPUs (AMD EPYC).", "relaxation of the sheet on the film with PET-MAD and D3, 16 runs (168 atoms): 608 to 863 s each on 4 vCPUs (AMD EPYC).", "r²SCAN+rVV10 relaxation of the stack in our DFT code, 16 runs (168 atoms): 90 to 227 s each on 16 vCPUs (AMD EPYC, Intel Xeon)."]}